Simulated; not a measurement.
{"formula": "Ti4BBi", "space_group": "P2_1/m", "property": "relaxed structure and formation energy", "method": {"name": "r²SCAN", "program": "our DFT code", "known_error": "On alloys and other crystals with few anions or none in our tests, it missed measured formation enthalpies by 0.05 eV per atom and volumes by 1.5% on average. Its competing phases and elements may have used any of our builds. Put on one zero, their energies agreed within 0.13 meV per atom in nine of ten, but about one magnetic run in fifty ended in another state."}, "notes": ["A learned potential took the relaxation's first steps, and DFT finished it. No distortion of lower symmetry was looked for, except any that an order of spins or orbitals brings, so the crystal may be unstable against one.", "The values with spin–orbit coupling rest on a further run, with no atom moved and the spins started along c. All the others leave it out. In our tests on six compounds, our DFT code and VASP differed by 0.01 eV per atom on average in the coupling's effect on the formation energy.", "The hull is built from a list of measured and predicted phases of these elements, in the same method. Most of those were relaxed by a learned potential and then loosely by DFT, which in a few left the potential's cell as it was.", "In our tests the cohesive energies of 22 transition metals missed by 0.4 eV per atom on average, and a compound carries its elements' errors in proportion.", "Without spin–orbit coupling, which lowers free atoms of Tl, Pb, Bi and Po, the cohesive energy is too high.", "The states at the Fermi level are averaged over about 0.1 eV.", "A label such as Ti1 counts that element's sites, in the structure's order.", "The formation energy is relative to ω-Ti (lower in r²SCAN than its usual form), α-rhombohedral B and rhombohedral Bi.", "Our list of phases has no other structure of this formula, so none was compared.", "r²SCAN can give a metal moments that are too large, or that the real one lacks, and can choose the wrong order."], "values": {"formation_energy_eV_per_atom": -0.322, "energy_above_hull_meV_per_atom": 104, "cohesive_energy_eV_per_atom": 4.86, "band_gap_eV": 0.0, "states_at_fermi_level_per_eV_per_atom": 0.7, "unenhanced_sommerfeld_coefficient_mJ_per_K2_per_mol_of_atoms": 1.65, "density_g_per_cm3": 6.93, "volume_Å3_per_atom": 16.43, "magnetic_order": "antiferromagnetic", "kind_of_order_is_decided_in_this_method": true, "net_moment_μB_per_formula_unit": 0.0, "formation_energy_with_spin_orbit_eV_per_atom": -0.304, "band_gap_with_spin_orbit_eV": 0.0, "states_at_fermi_level_with_spin_orbit_per_eV_per_atom": 0.7, "dimensions_of_bonding": 3, "is_polar": false, "nearest_neighbours_Å": {"Ti–B": 2.31, "Ti–Bi": 2.8}, "neighbours": {"Ti1": "4 B (1 at 2.34, 1 at 2.59 and 2 at 3.04 Å), 11 Ti at 2.73 to 3.40 Å and 1 Bi at 2.80 Å", "Ti2": "1 B at 2.34 Å, 7 Ti (5 at 2.73 to 2.89 and 2 at 3.40 Å) and 4 Bi (2 at 2.94, 1 at 3.10 and 1 at 3.13 Å)", "Ti3": "2 B at 2.31 Å (86° apart), 8 Ti at 2.73 to 3.37 Å and 3 Bi (1 at 2.96, 1 at 3.14 and 1 at 3.16 Å)", "B": "9 Ti (7 at 2.31 to 2.59 and 2 at 3.04 Å)", "Bi": "11 Ti at 2.80 to 3.16 Å"}, "shortest_distances_of_other_pairs_Å": {"Bi–Bi": 3.83}, "lowest_mixture_of_other_formulas": [{"formula": "Ti6BBi2", "space_group": "P-62m", "share_of_atoms": 0.75, "formation_energy_eV_per_atom": -0.369, "structure_is_by_analogy": true}, {"formula": "TiB", "space_group": "Pnma", "share_of_atoms": 0.167, "formation_energy_eV_per_atom": -0.893, "structure_is_from": "the Materials Project"}, {"formula": "Ti", "share_of_atoms": 0.083}], "energy_above_that_mixture_meV_per_atom": 104}, "structure": {"cell": {"a": 4.807, "b": 5.613, "c": 7.436, "beta": 100.72}, "sites": [["Ti", "2e", 0.1279, 0.25, 0.0417], ["Ti", "2e", 0.8137, 0.25, 0.6958], ["Ti", "4f", 0.3303, 0.5039, 0.7802], ["B", "2e", 0.6327, 0.25, 0.9673], ["Bi", "2e", 0.2321, 0.25, 0.4253]], "relaxed_in": "r²SCAN", "before_relaxation": {"source": "a calculated one from the Alexandria database", "space_group": "P2_1/m", "cell": {"a": 4.804, "b": 5.64, "c": 7.465, "beta": 100.88}, "sites": [["Ti", "2e", 0.1302, 0.25, 0.0413], ["Ti", "2e", 0.8129, 0.25, 0.6996], ["Ti", "4f", 0.3283, 0.5036, 0.7805], ["B", "2e", 0.6319, 0.25, 0.9681], ["Bi", "2e", 0.2297, 0.25, 0.4261]]}}, "run_times": {"relaxation_and_ground_state": ["The learned potential PET-MAD, first guess at the structure, which DFT may not use (12 atoms): 11 s on 4 vCPUs (AMD EPYC).", "Our DFT code, r²SCAN single point, 2 runs (12 atoms): 23 s (240 k-points, light settings) and 26 s (54 k-points, spin-polarised) on 4 vCPUs (Intel Xeon).", "Our DFT code, r²SCAN single point, 30 runs (spin-polarised): from 15 s to 87 s (both of those: 12 atoms, 240 k-points, light settings) on 16 vCPUs (Intel Xeon), summing to 22 min.", "Our DFT code, r²SCAN relaxation, 2 runs (spin-polarised): 1.7 min (24 atoms, 252 k-points, 6 steps) and 1.9 min (12 atoms, 192 k-points, 15 steps) on 16 vCPUs (Intel Xeon).", "Our DFT code, r²SCAN single point with band energies (24 atoms, 252 k-points, bands at 185 k-points, spin-polarised): 2.0 min on 16 vCPUs (Intel Xeon).", "Our DFT code, r²SCAN single point with density of states (24 atoms, 60 k-points, 480-point k-mesh for the density of states, spin-polarised): 57 s on 16 vCPUs (Intel Xeon).", "Our DFT code, r²SCAN+SOC single point with density of states (24 atoms, 60 k-points, 480-point k-mesh for the density of states): 10 min on 16 vCPUs (Intel Xeon).", "Together these used 10 vCPU-hours."]}}